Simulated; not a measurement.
{"formula": "LiCmO2", "space_group": "P2_1/c", "property": "refractive index and optical absorption", "method": {"name": "r²SCAN by independent particles, moved to HSE06's gap, without excitons, local fields, phonons or spin–orbit coupling", "program": "dft", "known_error": "We have no test on magnets, and in our tests on 54 other crystals with direct gaps over 1.2 eV, it missed the refractive index measured below the gap by 3% on average."}, "notes": ["In a magnet one shift for all transitions is crude, and those within an ion's own shell, which colour many such crystals, are missing. If p, d or f levels of Cm form a band edge, spin–orbit coupling mixes them, which can brighten a weak or forbidden transition, though not one that parity forbids, and can shrink the spread between polarisations. r²SCAN misplaces the f levels of Cm, so the transitions from or to them are unreliable.", "Spin–orbit coupling, which is left out, narrows the band gap by an estimated 0.46 eV, and may move the onsets by as much.", "The onsets share the error of HSE06's gap. We have no test on such magnets, and in our tests on four magnetic dioxides of actinides HSE06 missed the measured gap by 0.3 eV on average.", "The remaining notes are on the crystal's structure and ground state.", "Nearly all the compounds of Cm from which the hull is built are copies of like elements' compounds, so a missing competing phase is likelier than usual.", "The gap in r²SCAN is typically 20 to 30% too narrow, by our tests.", "With spin–orbit coupling a gap in r²SCAN is usually too narrow, so it needn't be nearer the real one than the gap without.", "r²SCAN can choose the wrong magnetic order, or give one to a crystal that really has none."], "structure": {"cell": {"a": 5.73, "b": 6.04, "c": 5.718, "beta": 102.6}, "sites": [["Li", "4e", 0.1638, 0.1399, 0.1802], ["Cm", "4e", 0.2991, 0.5722, 0.1969], ["O", "4e", 0.0725, 0.6332, 0.7958], ["O", "4e", 0.4115, 0.2388, 0.9827]], "relaxed_in": "r²SCAN", "starting_structure": "a guess, made by putting other elements into another crystal's structure, with its cell estimated from like compounds, by learned potentials and a fit to DFT's volumes"}, "values": {"refractive_index_at_long_wavelengths": 2.06, "electronic_permittivity": 4.22, "refractive_index_at_589_nm": 2.1, "refractive_index_at_589_nm_by_polarisation": {"at 23° from c": 2.09, "at 11° from a": 2.1, "along b": 2.11}, "birefringence_at_long_wavelengths": 0.019, "birefringence_at_589_nm": 0.021, "abbe_number": 36, "onset_of_direct_absorption_at_1_per_μm_eV": 5.03, "onset_above_band_gap_eV": 0.21, "onset_of_direct_absorption_at_10_per_μm_eV": 5.22, "direct_absorption_at_589_nm_per_μm": 0, "efficiency_of_an_ideal_solar_cell_0.5_μm_thick_by_direct_absorption_percent": 0.0}, "ground_state": {"method": "r²SCAN", "program": "dft", "energy_above_hull_meV_per_atom": 0, "magnetic_order": "antiferromagnetic"}, "notes_on_the_results": {"notes": ["Every transition is moved up by 1.46 eV, which makes the least direct gap 4.82 eV, as in HSE06. That is also its band gap.", "The transition across r²SCAN's least direct gap, at Γ, is weak: its Kane energy 2|p|²/m is 0.14 eV, as a mean over polarisations. The first transition at that point whose mean Kane energy is 1 eV or more lies 1.98 eV higher.", "Some polarisation reaches 1 per μm at 4.99 eV, and at 5.12 eV all of them do, a spread of 0.13 eV. The first polarisation lies at 32° from a and the last at 5° from c, 76° apart.", "Up to 12 eV, the mean ε₂, smoothed by 0.1 eV, has peaks of 3.8 at 6.0 eV, 4.9 at 8.1 eV and 5.1 at 10.1 eV."]}, "run_times": {"this_property": ["HSE06 single point with band energies (16 atoms, 36 k-points, bands at 7 k-points, spin-polarised): 4.6 min on 16 vCPUs (Intel Xeon).", "r²SCAN single point with independent-particle optics, 2 runs (16 atoms, 192 k-points, spin-polarised): 45 s (1 k-point for the optics, 73 empty bands) and 6.9 min (92 empty bands, k·p interpolation between the k-points) on 16 vCPUs (AMD EPYC).", "Together these used 3.3 vCPU-hours."]}}